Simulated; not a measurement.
{"material": "TiCu on InAs(110)", "family": "metallic compounds on III–V and II–VI semiconductors", "design": {"semiconductor": "InAs", "face": "(110)", "contact": "TiCu"}, "name": "TiCu on InAs(110)", "semiconductor": "InAs", "semiconductor_face": "(110)", "contact": "TiCu", "contact_structure": "relaxed from COD 1524654", "contact_space_group": "P4/nmm", "spin": "none, so any magnetic order is left out", "terminating_element": null, "segregated_element": null, "method": "Periodic cells of alternating semiconductor and contact, each with two interfaces and its own orientation of the contact, which takes the strain. The learned potential PET-MAD chose each cell's endings and arrangement. Our DFT code then relaxed all but the semiconductor's middle in r²SCAN (PAW, 480 eV). A barrier joins r²SCAN's Fermi level to the bulk's HSE06 band edges through the electrostatic potential in that middle, with spin–orbit coupling in the valence edge. It and the interface energy are means of the cell's two interfaces. The interface energy is against the bulk semiconductor and the strained contact, whose strain energy is the learned potential's, at the chemical potentials given, which are in the middle of any range that is left free, and against the pure element for any added atoms. That with no reservoir has each cell at the potentials that favour it least, of those that the two crystals allow. A relaxation has settled once its forces are under 0.12 eV/Å and the next step promises under 0.03 eV, or once they are under 0.35 eV/Å and two steps have gained under 0.03 eV.", "check_against_measurements": {"summary": "This method failed its comparison with measurements on such contacts. Against 47 published barriers of cleanly laid contacts on III–V crystals, nearly all pure metals and two on an antimony-covered face, it was 0.30 eV off (root mean square), and 0.19 eV too low on average. The difference between two contacts on one crystal was 0.22 eV off, which is worse than the 0.17 eV of predicting none, though the difference between two semiconductors under one metal did beat that. These compounds, the ordered alloys and interface energies are unchecked. So these values are this method's, and aren't known to be a real contact's.", "properties": {}}, "notes": ["arsenic's chemical potential is against its layers as r²SCAN relaxed them, which lie much further apart than in grey arsenic", "every interface is clean and at 0 K; the search lets the outer 3 to 4 Å of each crystal mix, which for a reactive metal can take up most or all of the contact, as that may be only 11 Å thick", "the search is short and can miss the lowest arrangement, and the barriers have no image lowering or band bending", "the k-mesh is shifted to leave out the zone's centre, so states at a band's very edge aren't sampled; a negative barrier means that the Fermi level lies in the band, and its size is rough", "VASP supplied the band edges' small steps from the k-mesh to the true extrema, and the spin–orbit shift"], "caution": "Some of these results are doubtful; see the notes after them.", "electron_barrier_eV": -0.39, "hole_barrier_eV": 0.64, "hse06_band_gap_eV": 0.25, "interface_energy_J_per_m2": -0.16, "interface_energy_with_no_reservoir_J_per_m2": 0.24, "values_are": "means over the cells", "cells_without_a_result": 0, "barrier_standard_error_eV": 0.25, "barrier_standard_error_is": "from the difference between a cell's two interfaces", "chemical_potentials_against_the_elements_eV": {"In": -0.39, "As": -0.39, "Ti": -0.15, "Cu": -0.15}, "cells": [{"contact_face": "(001)", "contact_strains_percent": [4.5, -1.5], "area_angstrom2": 79.1, "formula": "As41Cu32In37Ti48", "electron_barrier_eV": -0.39, "hole_barrier_eV": 0.64, "interface_energy_J_per_m2": -0.16, "rough_electron_barriers_at_the_semiconductors_upper_and_lower_faces_from_the_field_in_its_middle_eV": [-0.14, -0.64], "k_mesh": [4, 2, 1], "largest_force_eV_per_angstrom": 0.041, "relaxation_settled": true, "thickest_mixed_layer_angstrom": 0.0, "contact_atoms": 80, "contact_atoms_over_3.6_angstrom_from_the_semiconductors": 53, "structure_from_the_learned_potential": {"lattice_angstrom": [[0.0, 6.108, 0.0], [-12.957, 0.0, 0.0], [5.787, 1.29, 41.839]], "species": ["Cu", "Cu", "Cu", "Cu", "Cu", "Cu", "Cu", "Cu", "Ti", "Ti", "Ti", "Ti", "Ti", "Ti", "Ti", "Ti", "Ti", "Ti", "Ti", "Ti", "Ti", "Ti", "Ti", "Ti", "As", "As", "As", "As", "As", "In", "In", "In", "In", "In", "In", "As", "As", "As", "As", "As", "As", "In", "In", "In", "In", "As", "In", "As", "In", "As", "In", "As", "In", "As", "In", "As", "In", "As", "In", "As", "In", "As", "In", "As", "In", "As", "In", "As", "In", "As", "In", "As", "In", "As", "In", "As", "In", "As", "In", "As", "As", "In", "As", "In", "In", "As", "In", "In", "In", "As", "As", "As", "In", "In", "In", "In", "As", "As", "As", "As", "As", "As", "Ti", "Ti", "Ti", "Ti", "Ti", "Ti", "Ti", "Ti", "Ti", "Ti", "Ti", "Ti", "Ti", "Ti", "Ti", "Ti", "Cu", "Cu", "Cu", "Cu", "Cu", "Cu", "Cu", "Cu", "Cu", "Cu", "Cu", "Cu", "Cu", "Cu", "Cu", "Cu", "Ti", "Ti", "Ti", "Ti", "Ti", "Ti", "Ti", "Ti", "Ti", "Ti", "Ti", "Ti", "Ti", "Ti", "Ti", "Ti", "Cu", "Cu", "Cu", "Cu", "Cu", "Cu", "Cu", "Cu"], "cartesian_positions_angstrom": [[-1.613, 4.054, -17.003], [-1.617, 1.064, -17.003], [-11.317, 4.055, -17.004], [-11.314, 1.063, -17.005], [-4.866, 4.073, -16.958], [-8.061, 4.074, -16.958], [-8.057, 1.073, -16.953], [-4.87, 1.073, -16.952], [-12.944, 5.601, -15.704], [-9.698, 5.615, -15.671], [-3.231, 5.613, -15.667], [-12.942, 2.544, -15.563], [-6.463, 5.628, -15.526], [-3.207, 2.566, -15.539], [-9.722, 2.566, -15.54], [-6.464, 2.592, -15.503], [-1.608, 0.937, -13.912], [-11.324, 0.937, -13.913], [-11.33, 4.14, -13.903], [-1.597, 4.14, -13.9], [-4.789, 1.06, -13.86], [-8.142, 1.06, -13.858], [-8.172, 4.113, -13.823], [-4.757, 4.113, -13.821], [-12.944, 2.547, -12.864], [-6.465, 5.649, -12.837], [-6.466, 2.578, -12.685], [-9.799, 2.556, -12.554], [-3.134, 2.554, -12.553], [-12.945, 5.687, -11.83], [-3.107, 5.786, -11.779], [-9.826, 5.786, -11.78], [-6.467, 3.271, -9.965], [-10.663, 2.946, -9.686], [-2.267, 2.948, -9.692], [-4.235, 4.71, -9.649], [-8.696, 4.71, -9.65], [-12.941, 4.337, -9.594], [-6.474, 1.679, -7.715], [-10.8, 1.449, -7.551], [-2.146, 1.45, -7.553], [0.004, 6.027, -7.556], [-8.568, 0.084, -7.464], [-4.38, 0.084, -7.464], [-10.797, 3.054, -5.399], [0.0, 4.581, -5.399], [-6.478, 3.054, -5.399], [-8.638, 4.581, -5.399], [-2.16, 3.054, -5.399], [-4.319, 4.581, -5.399], [-8.638, 0.0, -3.239], [-10.797, 1.527, -3.239], [-4.319, 0.0, -3.239], [-6.478, 1.527, -3.239], [0.0, 0.0, -3.239], [-2.16, 1.527, -3.239], [-6.478, 3.054, -1.08], [-8.638, 4.581, -1.08], [-2.16, 3.054, -1.08], [-4.319, 4.581, -1.08], [-10.797, 3.054, -1.08], [0.0, 4.581, -1.08], [-4.319, 0.0, 1.08], [-6.478, 1.527, 1.08], [0.0, 0.0, 1.08], [-2.16, 1.527, 1.08], [-8.638, 0.0, 1.08], [-10.797, 1.527, 1.08], [-2.16, 3.054, 3.239], [-4.319, 4.581, 3.239], [-10.797, 3.054, 3.239], [0.0, 4.581, 3.239], [-6.478, 3.054, 3.239], [-8.638, 4.581, 3.239], [0.0, 0.0, 5.399], [-2.16, 1.527, 5.399], [-8.638, 0.0, 5.399], [-10.797, 1.527, 5.399], [-4.319, 0.0, 5.399], [-6.478, 1.527, 5.399], [-0.031, 4.539, 7.524], [-10.795, 3.061, 7.539], [-4.299, 4.571, 7.555], [-6.477, 3.062, 7.558], [-2.175, 2.953, 7.598], [-8.635, 4.639, 7.627], [-8.652, 0.186, 9.746], [-12.943, 5.947, 9.761], [-4.369, 6.042, 9.772], [-10.892, 1.621, 9.772], [-6.418, 1.72, 9.855], [-2.154, 1.461, 9.85], [-2.061, 3.862, 11.195], [-11.246, 3.87, 11.267], [-5.842, 3.98, 11.387], [-8.53, 5.11, 12.402], [-8.675, 2.293, 13.563], [-5.567, 2.24, 13.596], [-2.417, 5.414, 13.633], [-11.966, 2.33, 13.645], [-11.97, 5.429, 13.679], [-2.387, 2.334, 13.705], [-10.276, 3.886, 14.661], [-7.138, 0.651, 14.702], [-7.102, 3.936, 14.7], [-0.695, 0.815, 14.688], [-10.27, 0.773, 14.702], [-0.688, 3.874, 14.693], [-4.046, 3.892, 14.767], [-4.024, 0.755, 14.788], [-8.72, 2.322, 16.348], [-11.97, 2.346, 16.359], [-5.586, 2.317, 16.414], [-11.971, 5.39, 16.388], [-2.321, 2.344, 16.401], [-2.319, 5.383, 16.414], [-8.745, 5.365, 16.522], [-5.57, 5.369, 16.553], [-0.658, 0.814, 17.762], [-0.657, 3.862, 17.771], [-10.381, 0.836, 17.793], [-10.383, 3.826, 17.799], [-3.911, 0.826, 17.822], [-3.916, 3.831, 17.828], [-7.169, 3.808, 17.862], [-7.175, 0.833, 17.861], [-5.536, 5.383, 19.134], [-2.283, 5.386, 19.061], [-12.002, 5.388, 19.049], [-8.787, 5.38, 19.114], [-5.525, 2.325, 19.111], [-2.267, 2.331, 19.069], [-12.022, 2.33, 19.055], [-8.797, 2.329, 19.1], [-7.159, 3.848, 20.505], [-3.891, 3.852, 20.487], [-0.668, 3.858, 20.466], [-10.416, 3.851, 20.482], [-7.16, 0.802, 20.504], [-3.891, 0.8, 20.487], [-0.668, 0.796, 20.465], [-10.414, 0.8, 20.481], [-5.519, 5.377, 22.185], [-2.275, 5.382, 22.189], [-12.027, 5.382, 22.189], [-8.794, 5.377, 22.184], [-5.517, 2.328, 22.183], [-2.273, 2.327, 22.19], [-12.03, 2.326, 22.19], [-8.796, 2.328, 22.183], [-7.156, 3.85, 23.568], [-3.883, 3.855, 23.593], [-0.673, 3.861, 23.608], [-10.424, 3.854, 23.594], [-7.156, 0.8, 23.556], [-3.891, 0.802, 23.58], [-0.673, 0.804, 23.619], [-10.416, 0.802, 23.583]]}, "structure_relaxed_in_r2scan": {"lattice_angstrom": [[0.0, 6.108, 0.0], [-12.957, 0.0, 0.0], [5.791, 1.305, 41.84]], "species": ["Cu", "Cu", "Cu", "Cu", "Cu", "Cu", "Cu", "Cu", "Ti", "Ti", "Ti", "Ti", "Ti", "Ti", "Ti", "Ti", "Ti", "Ti", "Ti", "Ti", "Ti", "Ti", "Ti", "Ti", "As", "As", "As", "As", "As", "In", "In", "In", "In", "In", "In", "As", "As", "As", "As", "As", "As", "In", "In", "In", "In", "As", "In", "As", "In", "As", "In", "As", "In", "As", "In", "As", "In", "As", "In", "As", "In", "As", "In", "As", "In", "As", "In", "As", "In", "As", "In", "As", "In", "As", "In", "As", "In", "As", "In", "As", "As", "In", "As", "In", "In", "As", "In", "In", "In", "As", "As", "As", "In", "In", "In", "In", "As", "As", "As", "As", "As", "As", "Ti", "Ti", "Ti", "Ti", "Ti", "Ti", "Ti", "Ti", "Ti", "Ti", "Ti", "Ti", "Ti", "Ti", "Ti", "Ti", "Cu", "Cu", "Cu", "Cu", "Cu", "Cu", "Cu", "Cu", "Cu", "Cu", "Cu", "Cu", "Cu", "Cu", "Cu", "Cu", "Ti", "Ti", "Ti", "Ti", "Ti", "Ti", "Ti", "Ti", "Ti", "Ti", "Ti", "Ti", "Ti", "Ti", "Ti", "Ti", "Cu", "Cu", "Cu", "Cu", "Cu", "Cu", "Cu", "Cu"], "cartesian_positions_angstrom": [[-1.605, 4.066, -17.001], [-1.608, 1.042, -17.0], [-11.328, 4.067, -17.003], [-11.326, 1.041, -17.002], [-4.876, 4.079, -16.974], [-8.054, 4.079, -16.976], [-8.045, 1.048, -16.974], [-4.884, 1.048, -16.97], [-12.945, 5.607, -15.656], [-9.691, 5.614, -15.667], [-3.24, 5.614, -15.664], [-12.945, 2.545, -15.607], [-6.466, 5.621, -15.548], [-3.236, 2.556, -15.603], [-9.696, 2.556, -15.606], [-6.466, 2.577, -15.556], [-1.62, 0.94, -13.894], [-11.31, 0.939, -13.896], [-11.282, 4.136, -13.923], [-1.649, 4.137, -13.922], [-4.788, 1.064, -13.866], [-8.146, 1.065, -13.867], [-8.154, 4.087, -13.837], [-4.78, 4.088, -13.836], [-12.943, 2.582, -12.901], [-6.468, 5.642, -12.856], [-6.467, 2.564, -12.654], [-9.804, 2.534, -12.394], [-3.129, 2.535, -12.396], [-12.944, 5.6, -11.861], [-3.118, 5.733, -11.812], [-9.815, 5.733, -11.812], [-6.47, 3.246, -10.004], [-10.609, 2.969, -9.7], [-2.329, 2.969, -9.701], [-4.272, 4.752, -9.647], [-8.667, 4.752, -9.645], [-12.948, 4.286, -9.588], [-6.474, 1.698, -7.702], [-10.805, 1.468, -7.55], [-2.143, 1.468, -7.55], [0.004, 6.018, -7.588], [-8.573, 0.099, -7.471], [-4.374, 0.098, -7.473], [-10.797, 3.054, -5.399], [0.0, 4.581, -5.399], [-6.478, 3.054, -5.399], [-8.638, 4.581, -5.399], [-2.16, 3.054, -5.399], [-4.319, 4.581, -5.399], [-8.638, 0.0, -3.239], [-10.797, 1.527, -3.239], [-4.319, 0.0, -3.239], [-6.478, 1.527, -3.239], [0.0, 0.0, -3.239], [-2.16, 1.527, -3.239], [-6.478, 3.054, -1.08], [-8.638, 4.581, -1.08], [-2.16, 3.054, -1.08], [-4.319, 4.581, -1.08], [-10.797, 3.054, -1.08], [0.0, 4.581, -1.08], [-4.319, 0.0, 1.08], [-6.478, 1.527, 1.08], [0.0, 0.0, 1.08], [-2.16, 1.527, 1.08], [-8.638, 0.0, 1.08], [-10.797, 1.527, 1.08], [-2.16, 3.054, 3.239], [-4.319, 4.581, 3.239], [-10.797, 3.054, 3.239], [0.0, 4.581, 3.239], [-6.478, 3.054, 3.239], [-8.638, 4.581, 3.239], [0.0, 0.0, 5.399], [-2.16, 1.527, 5.399], [-8.638, 0.0, 5.399], [-10.797, 1.527, 5.399], [-4.319, 0.0, 5.399], [-6.478, 1.527, 5.399], [-0.027, 4.541, 7.512], [-10.804, 3.036, 7.574], [-4.297, 4.571, 7.542], [-6.467, 3.051, 7.581], [-2.165, 2.932, 7.641], [-8.633, 4.622, 7.608], [-8.619, 0.173, 9.729], [-12.931, 5.941, 9.788], [-4.375, 6.064, 9.769], [-10.868, 1.592, 9.807], [-6.419, 1.724, 9.879], [-2.144, 1.447, 9.894], [-2.17, 3.966, 11.124], [-11.238, 3.896, 11.244], [-5.858, 4.036, 11.426], [-8.577, 5.073, 12.389], [-8.662, 2.318, 13.557], [-5.579, 2.261, 13.601], [-2.414, 5.408, 13.629], [-11.954, 2.338, 13.608], [-11.964, 5.436, 13.654], [-2.394, 2.35, 13.669], [-10.301, 3.897, 14.676], [-7.138, 0.641, 14.681], [-7.107, 3.97, 14.706], [-0.701, 0.828, 14.649], [-10.284, 0.788, 14.682], [-0.684, 3.883, 14.677], [-4.025, 3.894, 14.767], [-4.005, 0.771, 14.766], [-8.741, 2.331, 16.352], [-11.99, 2.354, 16.37], [-5.571, 2.329, 16.406], [-11.99, 5.41, 16.379], [-2.296, 2.351, 16.407], [-2.309, 5.402, 16.407], [-8.747, 5.386, 16.51], [-5.566, 5.392, 16.524], [-0.661, 0.824, 17.75], [-0.658, 3.871, 17.754], [-10.391, 0.844, 17.777], [-10.398, 3.841, 17.776], [-3.905, 0.834, 17.799], [-3.91, 3.847, 17.798], [-7.161, 3.826, 17.839], [-7.169, 0.843, 17.844], [-5.53, 5.395, 19.12], [-2.287, 5.392, 19.055], [-12.006, 5.397, 19.041], [-8.788, 5.39, 19.107], [-5.515, 2.335, 19.093], [-2.27, 2.342, 19.067], [-12.024, 2.339, 19.055], [-8.799, 2.342, 19.074], [-7.157, 3.855, 20.48], [-3.893, 3.864, 20.471], [-0.667, 3.87, 20.451], [-10.416, 3.86, 20.465], [-7.16, 0.821, 20.483], [-3.891, 0.811, 20.472], [-0.668, 0.806, 20.447], [-10.414, 0.815, 20.465], [-5.528, 5.388, 22.176], [-2.275, 5.392, 22.178], [-12.024, 5.393, 22.175], [-8.786, 5.387, 22.175], [-5.526, 2.339, 22.18], [-2.273, 2.338, 22.173], [-12.026, 2.337, 22.176], [-8.787, 2.34, 22.178], [-7.156, 3.86, 23.565], [-3.89, 3.862, 23.575], [-0.671, 3.867, 23.578], [-10.416, 3.863, 23.579], [-7.157, 0.808, 23.554], [-3.896, 0.811, 23.561], [-0.672, 0.811, 23.592], [-10.408, 0.81, 23.565]]}}], "notes_on_the_results": {"notes": ["in cell 1 the two interfaces together are rich in the semiconductor's anions, as the search could choose among a face's endings and add atoms; a real contact with fewer to draw on could have another barrier", "at electron barriers under 0.11 eV the Fermi level is inside r²SCAN's own conduction band, whose electrons may hold the barrier up", "a negative interface energy may mean that the two crystals gain by reacting, or may come from where a free chemical potential was put in its range. The barrier is that of the arrangements found, and another search could give a different one", "the search could add or remove atoms at the chemical potentials given, as if from a reservoir, and the interface energy includes what that gained; had the two crystals been their only source, with pure elements left over, the same cells would give 0.24 J/m², or less if those elements reacted in turn"]}, "run_times": ["structure search with the learned potential PET-MAD, 4 runs (139 to 194 atoms): 873 to 1,051 s each on 16 vCPUs (AMD EPYC).", "r²SCAN relaxation in our DFT code (158 atoms): 330 s on 16 vCPUs (AMD EPYC).", "r²SCAN single point in our DFT code (158 atoms): 232 s on 60 vCPUs (AMD EPYC)."]}